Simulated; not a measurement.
{"formula": "ScCu", "space_group": "Pm-3m", "property": "relaxed structure and ground state", "method": {"name": "vdW-DF2", "program": "VASP 6.6.1", "in_general": "The crystal is relaxed with density functional theory in VASP, a plane-wave PAW code, using vdW-DF2, a nonlocal van der Waals functional, with spin. DFT starts from a learned potential's guess (PET-MAD or PET-OMat) where that lies near the starting structure, and from the starting structure too where the guess goes far. A few collinear magnetic orders are tried wherever a moment survives, and the relaxation keeps the starting symmetry unless such an order lowers it. All this is at 0 K, for perfectly ordered crystals, without zero-point energy, spin–orbit coupling or a Hubbard U. VASP gives the energies, forces and stresses, and our own optimiser moves the atoms and the cell, with the stress corrected for the finite cutoff."}, "structure": {"cell": {"a": 3.315}, "sites": [["Sc", "1a", 0, 0, 0], ["Cu", "1b", 0.5, 0.5, 0.5]], "relaxed_in": "vdW-DF2", "starting_structure": "a measured one from the Crystallography Open Database", "before_relaxation": {"space_group": "Pm-3m", "cell": {"a": 3.256}, "sites": [["Sc", "1a", 0, 0, 0], ["Cu", "1b", 0.5, 0.5, 0.5]]}}, "values": {"volume_Å3_per_atom": 18.21, "density_g_per_cm3": 4.95, "formation_energy_eV_per_atom": -0.358, "band_gap_eV": 0.0, "magnetic_order": "none"}, "measured": ["Measured at an unlisted temperature: a = 3.256 Å (Transactions of the Metallurgical Society of AIME 224, 1082, 1962; COD 1523972). The relaxed volume is 5.5% larger."], "notes_on_the_results": {"notes": ["Relaxed ScCu: space group Pm-3m, 2 atoms in the primitive cell, 18.21 Å³ per atom, 4.95 g/cm³", "Neighbours: Sc has 8 Cu at 2.87 Å and 6 Sc at 3.31 Å. Cu has 8 Sc at 2.87 Å and 6 Cu at 3.31 Å.", "Formation energy: −0.358 eV per atom, from hcp Sc (space group P6_3/mmc) and fcc Cu (space group Fm-3m).", "Magnetism: no moments. No lower state came from starting with parallel spins.", "Band gap (vdW-DF2): none, so it is a metal. The density of states at the Fermi level, averaged over about 0.1 eV, is 0.71 per eV per atom."]}, "run_times": {"this_calculation": ["VASP, vdW-DF2 single point, 3 runs (2 atoms, light settings): from 13 s (1,024 k-points) to 20 s (1,024 k-points, spin-polarised) on 16 vCPUs, summing to 49 s.", "The learned potential PET-OMat, finite-difference Hessian to precondition DFT's relaxation, 2 runs (2 atoms): 8 to 9 s each on 4 vCPUs (Intel Xeon).", "VASP, vdW-DF2 relaxation, 2 runs (2 atoms, 3 steps): 37 s (1,372 k-points) and 77 s (3,456 k-points) on 16 vCPUs.", "VASP, vdW-DF2 single point with band energies (2 atoms, 1,372 k-points, bands at 118 k-points): 28 s on 16 vCPUs (AMD EPYC).", "Together these used 52 vCPU-minutes."]}}